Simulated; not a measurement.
{"formula": "Ta2PtAl", "space_group": "Immm", "property": "electric field gradients and quadrupole couplings", "method": {"name": "r²SCAN", "program": "dft", "known_error": "These runs use's own PAW data, which differ from the ground state's."}, "notes": ["The gradients are for atoms at rest. Vzz is the tensor's principal value of largest size. A coupling is the size of eQVzz/h, for the isotope's tabulated quadrupole moment Q (Stone, IAEA, INDC(NDS)-0833, 2021).", "Spin–orbit coupling is left out, which can move the gradients at and beside Ta and Pt. In our tests it moved some heavy elements' by next to nothing, and Bi's in Bi₂Se₃ by over half.", "We haven't compared a gradient at Pt with measurement, so the known error doesn't cover it."], "caution": "Some of these results are doubtful; see the notes after them.", "structure": {"cell": {"a": 3.448, "b": 4.196, "c": 8.941}, "sites": [["Ta", "4i", 0, 0, 0.2469], ["Pt", "2b", 0, 0.5, 0.5], ["Al", "2d", 0.5, 0, 0.5]], "relaxed_in": "r²SCAN", "starting_structure": "a calculated one from the Alexandria database"}, "values": {"sites": {"Ta": {"Vzz_1e21_V_per_m2": -8.93, "asymmetry": 0.06, "isotope": "181Ta", "quadrupole_coupling_size_MHz": 684, "highest_NQR_line_MHz": 147}, "Pt": {"Vzz_1e21_V_per_m2": 27.6, "asymmetry": 0.81, "Vzz_axis": "along a"}, "Al": {"Vzz_1e21_V_per_m2": -2.02, "asymmetry": 0.16, "isotope": "27Al", "quadrupole_coupling_size_MHz": 7.15, "highest_NQR_line_MHz": 2.13}}}, "ground_state": {"method": "r²SCAN", "program": "dft", "energy_above_hull_meV_per_atom": 86, "magnetic_order": "none"}, "notes_on_the_results": {"notes": ["By Löwdin's projections in the DFT code, Pt's d orbitals hold 8.84 electrons, and dxy + dx²−y² − (dxz + dyz)/2 − dz² is −0.07, with z along the axis of Vzz. These counts move charge from anions to cations, so they compare only between sites with like neighbours, and to about 0.03 electron. A positive imbalance makes Vzz more positive, but uneven p orbitals, which aren't counted, often outweigh it.", "The gradient at Pt is what is left of large parts that cancel.", "At Ta and Al, a coarser mesh of k-points may change the gradient by up to a quarter, or by 0.04 × 10²¹ V/m² where it is small.", "Where the asymmetry is near 1, Vzz's sign and axis say little."]}, "run_times": {"this_property": ["r²SCAN single point with electric field gradients (4 atoms, 16,384 k-points): 3.8 min on 4 vCPUs (Intel Xeon).", "r²SCAN single point with electric field gradients on a coarser k-mesh as a check (4 atoms, 6,000 k-points): 86 s on 4 vCPUs (Intel Xeon).", "r²SCAN single point (4 atoms, 3,200 k-points): 19 s on 4 vCPUs (AMD EPYC).", "Together these used 22 vCPU-minutes."]}}